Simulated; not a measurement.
{"formula": "ZnSe2O5", "space_group": "Pbcn", "property": "Bader charges", "method": {"name": "r²SCAN, with Bader's analysis of the density", "program": "our DFT code", "known_error": "In our tests on over 100 crystals, our DFT code's and VASP's mean charges of an element differed by 0.01 e in the median, and by about 0.3 e at most, in perchlorates, where our DFT code's match a calculation with all the electrons."}, "notes": ["Sites are numbered by element in the order of the structure's list, and are given only where an element's atoms differ by 0.05 e or more.", "A Bader charge is not an oxidation state: in a salt it's usually smaller, and in an alloy it also counts how the atoms share the space.", "Our own script averages the atoms' charges, and gives any maximum of the density on a bond between two like atoms of a non-metal or metalloid to those atoms.", "The remaining notes are on the crystal's structure and ground state.", "The gap in r²SCAN is typically 20 to 30% too narrow, by our tests."], "values": {"mean_charges_e": {"Zn": 1.45, "Se": 2.1, "O": -1.13}, "charges_of_unlike_sites_e": {"O1": -1.07, "O2": -1.16, "O3": -1.14}, "mean_basin_volumes_Å3": {"Zn": 9.1, "Se": 13.9, "O": 14.1}}, "structure": {"cell": {"a": 6.801, "b": 10.436, "c": 6.055}, "sites": [["Zn", "4c", 0, 0.0597, 0.25], ["Se", "8d", 0.1319, 0.3453, 0.0296], ["O", "4c", 0, 0.4309, 0.25], ["O", "8d", 0.1579, 0.0668, 0.5448], ["O", "8d", 0.1951, 0.2097, 0.1569]], "relaxed_in": "r²SCAN", "starting_structure": "a calculated one from the Materials Project"}, "ground_state": {"method": "r²SCAN", "program": "our DFT code", "energy_above_hull_meV_per_atom": 0, "magnetic_order": "none"}, "run_times": {"this_property": ["Our DFT code, r²SCAN single point with Bader charges (32 atoms, 90 k-points): 15 s on 16 vCPUs (AMD EPYC)."]}}